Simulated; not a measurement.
{"formula": "CuAg2Au8", "space_group": "C2/m", "property": "Mössbauer parameters", "of": {"nucleus": "197Au"}, "method": {"name": "r²SCAN", "program": "dft", "known_error": "Those of linear gold(I) were 11 to 38% too small, and those of square-planar gold(III) up to 1.9 mm/s off, most of all where the measured one is near zero."}, "notes": ["Spin–orbit coupling is left out, which can move the gradients at and beside Au. In our tests it moved some heavy elements' by next to nothing, and Bi's in Bi₂Se₃ by over half.", "Where the asymmetry is near 1, the signs and Vzz's axis say little."], "caution": "Some of these results are doubtful; see the notes after them.", "structure": {"cell": {"a": 14.721, "b": 4.079, "c": 6.451, "beta": 105.26}, "sites": [["Cu", "2a", 0, 0, 0], ["Ag", "4i", 0.2746, 0, 0.3653], ["Au", "4i", 0.0896, 0, 0.4423], ["Au", "4i", 0.179, 0, 0.9092], ["Au", "4i", 0.3661, 0, 0.8242], ["Au", "4i", 0.4557, 0, 0.2677]], "relaxed_in": "r²SCAN", "starting_structure": "a calculated one from the Alexandria database"}, "values": {"sites": {"Au1": {"isomer_shift_mm_per_s": null, "quadrupole_splitting_mm_per_s": 0.28, "Vzz_1e21_V_per_m2": 2.34, "asymmetry": 0.96, "Vzz_axis": "at 42° to its shortest bond (to Cu)"}, "Au2": {"isomer_shift_mm_per_s": null, "quadrupole_splitting_mm_per_s": 0.34, "Vzz_1e21_V_per_m2": 2.83, "asymmetry": 0.97, "Vzz_axis": "at 50° to its shortest bond (to Cu)"}, "Au3": {"isomer_shift_mm_per_s": null, "quadrupole_splitting_mm_per_s": -0.58, "Vzz_1e21_V_per_m2": -5.2, "asymmetry": 0.6, "Vzz_axis": "at 46° to its shortest bond (to Au)"}, "Au4": {"isomer_shift_mm_per_s": null, "quadrupole_splitting_mm_per_s": -0.42, "Vzz_1e21_V_per_m2": -3.83, "asymmetry": 0.52, "Vzz_axis": "at 39° to its shortest bond (to Au)"}}}, "ground_state": {"method": "r²SCAN", "program": "dft", "energy_above_hull_meV_per_atom": 18, "magnetic_order": "none"}, "notes_on_the_results": {"notes": ["The parameters are for atoms at rest. Velocities are for the γ ray of 77.3 keV. The splitting has the sign of eQVzz, for the ground level's tabulated quadrupole moment Q of +547 mb (Stone, IAEA, INDC(NDS)-0833, 2021). A site's number counts its element's sites in the structure's order.", "At Au1 the isomer shift comes out as +0.04 mm/s.", "At Au1, a coarser mesh of k-points changes the quadrupole splitting by 0.02 mm/s.", "At Au2 the isomer shift comes out as −0.03 mm/s.", "At Au2, a coarser mesh of k-points changes the quadrupole splitting by 0.02 mm/s.", "At Au3 the isomer shift comes out as +0.13 mm/s.", "At Au4 the isomer shift comes out as −0.09 mm/s.", "By Löwdin's projections in the DFT code, Au2's d orbitals hold 9.78 electrons, and dxy + dx²−y² − (dxz + dyz)/2 − dz² is −0.01, with z along the axis of Vzz; Au3's d orbitals hold 9.78 electrons, and dxy + dx²−y² − (dxz + dyz)/2 − dz² is +0.01, with z along the axis of Vzz; Au4's d orbitals hold 9.78 electrons, and dxy + dx²−y² − (dxz + dyz)/2 − dz² is +0.01, with z along the axis of Vzz. These counts move charge from anions to cations, so they compare only between sites with like neighbours, and to about 0.03 electron. A positive imbalance makes Vzz more positive, but uneven p orbitals, which aren't counted, often outweigh it.", "The isomer shift is against a source in Pt, from the density at the nucleus by a straight line that is fitted to the measured shifts of 12 sites. It misses those by nearly a fifth of their range, so the shift isn't given as a value."]}, "run_times": {"this_property": ["r²SCAN single point with electric field gradients (11 atoms, 1,080 k-points): 91 s on 16 vCPUs (Intel Xeon).", "r²SCAN single point with electric field gradients on a coarser k-mesh as a check (11 atoms, 540 k-points): 34 s on 4 vCPUs (Intel Xeon).", "r²SCAN single point (11 atoms, 540 k-points): 30 s on 16 vCPUs (AMD EPYC).", "Together these used 35 vCPU-minutes."]}}